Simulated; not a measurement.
{"formula": "Ba2AuZn5", "space_group": "Cmcm", "property": "Mössbauer parameters", "of": {"nucleus": "197Au"}, "method": {"name": "r²SCAN", "program": "dft", "known_error": "Those of linear gold(I) were 11 to 38% too small, and those of square-planar gold(III) up to 1.9 mm/s off, most of all where the measured one is near zero."}, "notes": ["Spin–orbit coupling is left out, which can move the gradients at and beside Au. In our tests it moved some heavy elements' by next to nothing, and Bi's in Bi₂Se₃ by over half.", "The line was fitted to shifts from −1.47 to +2.45 mm/s, so one outside that range may be further off."], "values": {"sites": {"Au": {"isomer_shift_mm_per_s": null, "quadrupole_splitting_mm_per_s": 3.48, "Vzz_1e21_V_per_m2": 31.3, "asymmetry": 0.56, "Vzz_axis": "along a"}}}, "structure": {"cell": {"a": 4.573, "b": 17.2, "c": 9.598}, "sites": [["Ba", "4a", 0, 0, 0], ["Ba", "4c", 0, 0.1903, 0.25], ["Au", "4c", 0, 0.5499, 0.25], ["Zn", "4c", 0, 0.3936, 0.25], ["Zn", "8f", 0, 0.1849, 0.6182], ["Zn", "8f", 0, 0.3387, 0.5024]], "relaxed_in": "r²SCAN", "starting_structure": "a calculated one from the Alexandria database"}, "ground_state": {"method": "r²SCAN", "program": "dft", "energy_above_hull_meV_per_atom": 78, "magnetic_order": "none"}, "notes_on_the_results": {"notes": ["The parameters are for atoms at rest. Velocities are for the γ ray of 77.3 keV. The splitting has the sign of eQVzz, for the ground level's tabulated quadrupole moment Q of +547 mb (Stone, IAEA, INDC(NDS)-0833, 2021).", "At Au the isomer shift comes out as +6.35 mm/s.", "By Löwdin's projections in the DFT code, Au's d orbitals hold 9.73 electrons, and dxy + dx²−y² − (dxz + dyz)/2 − dz² is +0.01, with z along the axis of Vzz. These counts move charge from anions to cations, so they compare only between sites with like neighbours, and to about 0.03 electron. A positive imbalance makes Vzz more positive, but uneven p orbitals, which aren't counted, often outweigh it.", "The isomer shift is against a source in Pt, from the density at the nucleus by a straight line that is fitted to the measured shifts of 12 sites. It misses those by nearly a fifth of their range, so the shift isn't given as a value."]}, "run_times": {"this_property": ["r²SCAN single point with electric field gradients (16 atoms, 540 k-points): 1.8 min on 4 vCPUs (Intel Xeon).", "r²SCAN single point with electric field gradients on a coarser k-mesh as a check (16 atoms, 270 k-points): 97 s on 4 vCPUs (Intel Xeon).", "r²SCAN single point (16 atoms, 270 k-points): 29 s on 16 vCPUs (AMD EPYC).", "Together these used 21 vCPU-minutes."]}}